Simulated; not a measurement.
{"formula": "NaLa2(CO3)3F", "space_group": "P-6m2", "property": "effective masses", "method": {"name": "r²SCAN without spin–orbit coupling or phonons, as the bare bands' conductivity masses, averaged over each edge's carriers at 300 K", "program": "The DFT code and BoltzTraP2 26.3.1", "known_error": "We have no test on bands as narrow as its electrons', whose masses depend strongly on the functional, and whose real carriers often hop as small polarons, while in our tests the holes' masses of nine semiconductors were 13% off HSE06's."}, "notes": ["A carrier's mass is the harmonic mean over directions.", "The distance to the next band is the least at one k-point, among the states within 0.1 eV of the edge.", "A density-of-states mass gives the effective density of states at 300 K, and can lie under the conductivity mass where a band isn't parabolic.", "Values are capped at 50 mₑ. A heavier mass is only rough, and the interpolation's noise can make it far too light.", "The remaining notes are on the crystal's structure and ground state.", "The gap in r²SCAN is typically 20 to 30% too narrow, by our tests."], "values": {"electron_mass_mₑ": 4.8, "electron_masses_by_direction_mₑ": {"in the ab plane": 4.5, "along c": 5.5}, "electron_density_of_states_mass_mₑ": 3.7, "effective_density_of_conduction_states_at_300_K_per_cm3": 1.8e+20, "conduction_bottom_at": "Γ", "distance_to_the_next_conduction_band_eV": 0.19, "hole_mass_mₑ": 2.1, "hole_masses_by_direction_mₑ": {"in the ab plane": 1.4, "along c": "over 50"}, "hole_density_of_states_mass_mₑ": 3.5, "effective_density_of_valence_states_at_300_K_per_cm3": 1.7e+20, "valence_top_at": "A", "distance_to_the_next_valence_band_eV": 1.09}, "structure": {"cell": {"a": 5.099, "c": 8.657}, "sites": [["Na", "1a", 0, 0, 0], ["La", "2h", "1/3", "2/3", 0.2749], ["C", "1b", 0, 0, 0.5], ["C", "2i", "2/3", "1/3", 0.1938], ["O", "3k", 0.1456, 0.8544, 0.5], ["O", "6n", 0.8119, 0.1881, 0.1964], ["F", "1c", "1/3", "2/3", 0]], "relaxed_in": "r²SCAN", "starting_structure": "a calculated one from the Open Quantum Materials Database"}, "ground_state": {"method": "r²SCAN", "program": "dft", "energy_above_hull_meV_per_atom": 0, "magnetic_order": "none"}, "notes_on_the_results": {"notes": ["The valence band comes within 0.02 eV of its top at Γ too.", "Holes, whose edge lies at A: 1.40 mₑ in the ab plane and 34000 along c, with a harmonic mean of 2.10. Their band comes within 0.02 eV of that edge at Γ, where the gap counts as direct. Their density-of-states mass, with all bands and valleys, is 3.53 mₑ. At the edge's own wavevector, the next band lies 1.11 eV lower. Among the states within 0.1 eV of the edge, that vertical distance falls to about 1.09 eV."]}, "run_times": {"this_property": ["r²SCAN single point with band energies, 2 runs (16 atoms, 75 k-points): 12 s (bands at 54 k-points) and 25 s (bands at 30 k-points) on 4 vCPUs.", "r²SCAN single point with band energies, 2 runs (16 atoms, 75 k-points, bands at 320 k-points): 29 s each on 16 vCPUs (AMD EPYC).", "BoltzTraP2, band interpolation and Boltzmann transport (16 atoms, 13 bands, 60 irreducible k-points): 10 s on 4 vCPUs (AMD EPYC).", "Together these used 19 vCPU-minutes."]}}